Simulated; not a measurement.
{"formula": "Ce2IrIn8", "space_group": "P4/mmm", "property": "surface energy and work function", "of": {"face": "(1 1 3)", "termination": "2 In, with CeIn at 0.15 Å beneath it as cut"}, "method": {"name": "r²SCAN on a slab", "program": "dft", "known_error": "In our r²SCAN tests on four faces of Fe and Ni, work functions were 0.25 to 1.0 eV too low, and Fe's mean surface energy matched measurement; other magnets' are untested."}, "notes": ["The slab was started in the crystal's magnetic order, and no other was tried at the face.", "Its f electrons can settle in other orbitals than the crystal's, which isn't checked directly. In our tests that moved a metal's surface energy by about 0.1 J/m², and made an oxide's far too high.", "The surface stress is rough: in our test on one face of a metal, it went from 0.8 to 1.9 N/m with the mesh and the thickness.", "The moments are sizes, for each element's outermost atoms, however deep those lie. Each is within a sphere whose radius is about 0.4 of its atom's shortest bond, so a change in that bond at the face changes the value by that alone.", "The cut breaks 15.3 In–In (2.94 to 3.34 Å), 11.4 Ce–In (3.27 to 3.33 Å) and 3.8 Ir–In (2.77 Å) bonds per nm², for the two new faces together.", "The slab is bare and stoichiometric. A learned potential (PET-OMat) chose its cut and starting positions, from which r²SCAN relaxed it. A reconstruction may have been missed, and no other thickness was tried.", "The values leave out spin–orbit coupling.", "The remaining notes are on the crystal's structure and ground state.", "r²SCAN leaves the 4f electron of trivalent Ce at the Fermi level, which can make an insulator a metal. A partly filled 4f shell has several states in r²SCAN, and a calculation can end in one that is up to 0.1 eV per atom above the lowest.", "r²SCAN can give a metal moments that are too large, or that the real one lacks, and can choose the wrong order."], "caution": "Some of these results are doubtful; see the notes after them.", "values": {"surface_energy_J_per_m2": 0.91, "work_function_eV": 3.84, "tensile_surface_stress_averaged_over_directions_N_per_m": 0.9, "outer_atoms_move_out_from_slab_middle_A": {"In": 0.06}, "moment_within_spheres_of_topmost_atoms_μB": {"Ce": 1.07}, "their_moment_within_spheres_in_the_crystal_μB": {"Ce": 0.96}}, "structure": {"cell": {"a": 4.705, "c": 12.192}, "sites": [["Ce", "2g", 0, 0, 0.3063], ["Ir", "1a", 0, 0, 0], ["In", "2e", 0, 0.5, 0.5], ["In", "2h", 0.5, 0.5, 0.3057], ["In", "4i", 0, 0.5, 0.1204]], "relaxed_in": "r²SCAN", "starting_structure": "a measured one from the Crystallography Open Database", "slab": {"atoms": 44, "thickness_A": 10.3, "surface_cell": {"a": 6.65, "b": 16.1, "gamma": 101.9}}}, "ground_state": {"method": "r²SCAN", "program": "dft", "energy_above_hull_meV_per_atom": 0, "magnetic_order": "antiferromagnetic"}, "notes_on_the_results": {"notes": ["Those differ slightly, which adds to the error of any difference between the runs, and can by itself fail a check."]}, "run_times": {"this_property": ["The learned potential PET-OMat, first guess at the structure, which DFT may not use (22 atoms): 9 s on 4 vCPUs (AMD EPYC).", "The learned potential PET-OMat, screening and relaxations of candidate slabs, 3 runs (at most 96 atoms): from 37 s (1 face) to 4.2 min (10 faces) on 16 vCPUs (AMD EPYC), summing to 5.5 min.", "r²SCAN relaxation in a fixed cell (44 atoms, 18 k-points, spin-polarised, cell with vacuum, 7 steps): 9.6 min on 16 vCPUs (AMD EPYC).", "r²SCAN single point, 4 runs (spin-polarised): from 1.8 min (22 atoms, 504 k-points) to 10 min (44 atoms, 36 k-points, cell with vacuum) on 16 vCPUs (AMD EPYC), summing to 18 min.", "r²SCAN relaxation in a fixed cell (22 atoms, 36 k-points, spin-polarised, cell with vacuum, 4 steps): 12 min on 16 vCPUs (AMD EPYC).", "r²SCAN relaxation in a fixed cell (66 atoms, 16 k-points, spin-polarised, cell with vacuum, 7 steps): 6.1 h on 32 vCPUs (Intel Xeon).", "r²SCAN single point (22 atoms, 81 k-points, spin-polarised, cell with vacuum): 6.9 min on 16 vCPUs (AMD EPYC).", "r²SCAN single point (66 atoms, 36 k-points, spin-polarised, cell with vacuum): 97 min on 32 vCPUs (AMD EPYC).", "r²SCAN relaxation in a fixed cell, with its SCF unconverged (66 atoms, 16 k-points, spin-polarised, cell with vacuum): 1.9 h on 16 vCPUs (AMD EPYC).", "r²SCAN single point, with its SCF unconverged (66 atoms, 36 k-points, spin-polarised, cell with vacuum): 76 min on 32 vCPUs (AMD EPYC).", "r²SCAN single point, out of memory (66 atoms, 36 k-points, spin-polarised, cell with vacuum): 4 s on 32 vCPUs (AMD EPYC).", "Together these used 331 vCPU-hours.", "These runs were for 3 cuts of its faces together."]}}